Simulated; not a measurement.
{"formula": "Ni6Zn2B", "space_group": "Fm-3m", "property": "magnetic ground state among collinear orders", "method": {"name": "r²SCAN", "program": "dft", "known_error": "On metals of V to Ni other than oxides and halides in our tests, it told rightly whether a magnet has a net moment or is an antiferromagnet in 82 of 96, made strong magnets' net moments 14% too large on average, and gave moments to 13 of 22 that have no magnetic order. Its competing phases and elements may have used one too. Put on one zero, their energies agreed within 0.13 meV per atom in nine of ten, but about one magnetic run in fifty ended in another state."}, "notes": ["The moments are spins alone, and a site's is that within a sphere whose radius is about 0.4 of its atom's shortest bond."], "caution": "Some of these results are doubtful; see the notes after them.", "values": {"magnetic_order": "ferromagnetic", "kind_of_order_is_decided_in_this_method": false, "net_moment_μB_per_formula_unit": 0.49, "magnetisation_T": 0.059, "site_moments_μB": {"Ni": 0.1}, "spin_polarisation_at_fermi_level_percent": -62, "list_of_orders": [{"order": "parallel spins", "energy_meV_per_magnetic_atom": 0}, {"order": "no moments", "energy_meV_per_magnetic_atom": 0.4}]}, "structure": {"cell": {"a": 7.266}, "sites": [["Ni", "24e", 0.2611, 0, 0], ["Zn", "8c", 0.25, 0.25, 0.25], ["B", "4a", 0, 0, 0]], "relaxed_in": "r²SCAN", "starting_structure": "a calculated one from the Alexandria database"}, "ground_state": {"method": "r²SCAN", "program": "dft", "energy_above_hull_meV_per_atom": 34}, "notes_on_the_results": {"notes": ["By their coarse meshes of k-points, the list's energies can be several meV off.", "The polarisation is averaged over about 0.1 eV, and is negative since it favours the minority spin.", "The magnetic order is undecided, since the lowest states are too close to rank with confidence. One of them has no moments, and the values are for another. DFT often gives a metal weak moments that the real one lacks, so this one's may not be real.", "This is the lowest state found from seven collinear starts. The list's distances and energies, per Ni, are from rougher runs with fewer k-points, on the structure relaxed from parallel spins. With the full k-points, and relaxed only where that promised a gain, the best other state lies 0.8 meV per Ni higher."]}}